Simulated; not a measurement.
{"formula": "La2AuAlTe5", "space_group": "Cmc2_1", "property": "spin–orbit splittings at the band edges", "method": {"name": "r²SCAN with spin–orbit coupling", "program": "dft", "known_error": "In our tests on 11 semiconductors with no atom heavier than tellurium, r²SCAN's split-off energies were typically 5% under the measured ones (in Carrier and Wei, arXiv:cond-mat/0403409), while its gaps are usually too narrow, and its spin splittings have had only one test against measurement (Sakano et al., arXiv:1205.3005)."}, "notes": ["The bands, and so the gap, were made self-consistent with spin–orbit coupling, with no atom moved.", "Coordinates of k are in the reciprocal axes of the conventional cell.", "The remaining notes are on the crystal's structure and ground state.", "Without spin–orbit coupling, a narrow gap in r²SCAN+rVV10 of a compound of Sb, Te, Hg or Tl can be too wide as well as too narrow.", "With spin–orbit coupling a gap in r²SCAN+rVV10 is usually too narrow, so it needn't be nearer the real one than the gap without."], "values": {"r²SCAN_gap_without_the_coupling_eV": 0.68, "r²SCAN_gap_with_the_coupling_eV": 0.54, "valence_top_at": "near k = (0, 0.04, 0)", "conduction_bottom_at": "near k = (0.01, 0, 0)", "valence_spin_splitting_meV": 11, "valence_spin_splitting_coefficient_α_eV_Å": 0.4, "conduction_spin_splitting_meV": 15, "conduction_spin_splitting_coefficient_α_eV_Å": 0.39}, "structure": {"cell": {"a": 4.456, "b": 19.404, "c": 12.723}, "sites": [["La", "4a", 0, 0.1165, 0], ["La", "4a", 0, 0.1221, 0.3806], ["Au", "4a", 0, 0.2587, 0.5611], ["Al", "4a", 0, 0.4108, 0.2121], ["Te", "4a", 0, 0.0397, 0.6193], ["Te", "4a", 0, 0.3031, 0.341], ["Te", "4a", 0, 0.3165, 0.0425], ["Te", "4a", 0, 0.3671, 0.689], ["Te", "4a", 0, 0.492, 0.3893]], "relaxed_in": "r²SCAN+rVV10", "starting_structure": "a calculated one from the Alexandria database"}, "ground_state": {"method": "r²SCAN+rVV10", "program": "dft", "energy_above_hull_meV_per_atom": 59, "magnetic_order": "none"}, "notes_on_the_results": {"notes": ["Without the coupling, neither edge is a threefold level that lies clear of the other bands, so no split-off energy is given.", "Spins at the valence edge: the band's two branches lie 11 meV apart. The edge lies 0.013 Å⁻¹ from Γ, where time reversal makes them meet, and 2.1 meV higher than the band there. Near Γ they part by 2αk, with a linear coefficient α of 0.40 eV Å along [0 1 0], 0.08 along [1 0 0], and next to nothing at right angles to both. The spins keep mostly to one axis, along [1 0 0]. Their component along it makes up 97% of their squared length, with each direction of k weighted by its splitting squared. Rashba's pattern makes up 67% of the spins' squared length, with the same weights.", "Spins at the conduction edge: the band's two branches lie 15 meV apart. The edge lies 0.020 Å⁻¹ from Γ, where time reversal makes them meet, and 2.7 meV lower than the band there. Near Γ they part by 2αk, with a linear coefficient α of 0.39 eV Å along [1 0 0], 0.27 along [0 1 0], and next to nothing at right angles to both. The spins circle round the point at right angles to k, in Rashba's pattern. Their component along any one axis makes up at most 68% of their squared length, with each direction of k weighted by its splitting squared. Rashba's pattern makes up 97% of the spins' squared length, with the same weights."]}, "run_times": {"this_property": ["r²SCAN single point, 2 runs (18 atoms): 22 s (20 k-points) and 58 s (80 k-points) on 4 vCPUs (Intel Xeon).", "r²SCAN single point with band energies, 2 runs (18 atoms, 80 k-points): 18 s (bands at 11 k-points) and 1.8 min (bands at 69 k-points) on 16 vCPUs.", "r²SCAN+SOC single point with band energies (18 atoms, 48 k-points, with a search for the band edges over many further k-points): 3.3 min on 16 vCPUs (AMD EPYC).", "Together these used 91 vCPU-minutes."]}}